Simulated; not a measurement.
{"formula": "Ca2TiO4", "space_group": "Fddd", "property": "phonon spectrum", "method": {"name": "harmonic phonons by finite displacements in r²SCAN", "program": "The DFT code for the forces and phonopy 4.13 for the interpolation, with our own scripts for the force constants and sums", "known_error": "In our tests of r²SCAN on insulators without moments, the highest optical frequency at Γ, without any longitudinal shift, was typically 1.3% from the measured one (91 crystals) and the entropy at 298 K 1.2% (62), with nine in ten within about 6 and 4%, but one soft polar mode was 30% too low."}, "notes": ["The force constants are from frozen waves at 5 distinct wavevectors, on a superlattice that is at least 12 Å across.", "The LO–TO splitting is from Born charges and ε∞ found by perturbation theory with r²SCAN.", "The optical frequencies at Γ are without the shift of the longitudinal modes.", "The sums over the modes are given whether or not the crystal survives to each temperature, and leave out anharmonicity and thermal expansion.", "An instability between the calculated wavevectors could be missed, as could a weak one to a uniform strain.", "The Debye temperature is that of a Debye spectrum with the same mean frequency, and can lie far from the usual one, which rests on the sound waves.", "The dispersion's lines are in the reciprocal axes of the conventional cell, and run from Γ up to the wave that doubles the primitive cell. A point with * is interpolated, which is least sure for the lowest branches, and can make a real mode imaginary. At ζ = 0 the longitudinal modes have their shift for that direction.", "Wavevectors q are in the reciprocal axes of the conventional cell. After ≡ comes the shortest equivalent one.", "The remaining notes are on the crystal's structure and ground state.", "In a wide-gap oxide of Ti, V, Nb, Ta, Mo or W, the gap in r²SCAN is typically 0 to 15% below the measured edge of absorption, by our tests."], "caution": "The crystal's structure or ground state is in some doubt; see the notes after the results.", "structure": {"origin_choice": 2, "cell": {"a": 6.374, "b": 10.242, "c": 12.304}, "sites": [["Ca", "16f", 0.125, 0.4365, 0.125], ["Ti", "8a", 0.125, 0.125, 0.125], ["O", "32h", 0.0361, 0.2596, 0.4498]], "relaxed_in": "r²SCAN", "starting_structure": "a calculated one from the Alexandria database"}, "values": {"has_imaginary_modes": false, "highest_frequency_cm-1": 821, "optical_frequencies_at_gamma_cm-1": [100, 118, 140, 143, 164, 176, 183, 186, 207, 207, 208, 217, 222, 223, 235, 252, 256, 262, 282, 302, 323, 327, 333, 334, 366, 375, 388, 390, 413, 470, 475, 685, 686, 690, 696, 728, 749, 767, 778], "highest_longitudinal_frequency_at_gamma_cm-1": 821, "frequencies_at_zone_boundary_cm-1": {"q = (0, 0, 1)": [58, 58, 88, 88, 131, 131, 177, 177, 188, 188, 202, 202, 224, 224, 244, 244, 247, 247, 256, 256, 264, 264, 305, 305, 320, 320, 331, 331, 377, 377, 445, 445, 455, 455, 691, 691, 704, 704, 770, 770, 782, 782], "q = (0, 1, 0)": [75, 75, 102, 102, 140, 140, 161, 161, 165, 165, 194, 194, 222, 222, 225, 225, 241, 241, 265, 265, 291, 291, 312, 312, 328, 328, 336, 336, 374, 374, 408, 408, 469, 469, 687, 687, 726, 726, 766, 766, 796, 796], "q = (1/2, 1/2, 1/2)": [99, 107, 116, 120, 132, 146, 148, 161, 169, 185, 192, 195, 200, 213, 220, 232, 242, 255, 260, 267, 283, 285, 292, 309, 321, 331, 332, 358, 375, 382, 429, 432, 438, 480, 685, 687, 711, 718, 739, 771, 776, 812], "q = (1, 0, 0) ≡ (0, 1, 1)": [115, 115, 123, 123, 158, 158, 159, 159, 184, 184, 192, 192, 225, 225, 232, 232, 250, 250, 253, 253, 284, 284, 310, 310, 340, 340, 340, 340, 367, 367, 399, 399, 455, 455, 682, 682, 742, 742, 770, 770, 783, 783]}, "dispersion_cm-1": {"(ζ, 0, 0)": {"ζ = 0": [0, 0, 0, 100, 118, 143, 143, 164, 176, 186, 207, 207, 208, 217, 222, 223, 230, 235, 252, 256, 282, 302, 315, 323, 327, 334, 351, 366, 375, 388, 390, 413, 470, 475, 686, 690, 696, 728, 749, 767, 778, 801], "ζ = 1/2*": [73, 80, 118, 142, 144, 152, 165, 170, 176, 182, 189, 195, 196, 198, 222, 242, 242, 250, 256, 256, 278, 288, 302, 321, 326, 334, 340, 350, 382, 385, 392, 433, 446, 462, 684, 695, 703, 739, 755, 768, 772, 796], "ζ = 1": [115, 115, 123, 123, 158, 158, 159, 159, 184, 184, 192, 192, 225, 225, 232, 232, 250, 250, 253, 253, 284, 284, 310, 310, 340, 340, 340, 340, 367, 367, 399, 399, 455, 455, 682, 682, 742, 742, 770, 770, 783, 783]}, "(0, ζ, 0)": {"ζ = 0": [0, 0, 0, 100, 118, 140, 143, 164, 176, 183, 186, 207, 207, 208, 222, 223, 226, 235, 252, 262, 282, 302, 321, 323, 327, 333, 334, 366, 375, 388, 390, 449, 470, 475, 685, 686, 696, 728, 749, 767, 778, 821], "ζ = 1/2*": [35, 56, 111, 111, 130, 144, 145, 158, 172, 173, 181, 188, 201, 214, 214, 226, 233, 243, 251, 285, 291, 291, 312, 322, 325, 333, 335, 356, 377, 379, 395, 435, 455, 480, 684, 687, 707, 743, 751, 770, 773, 817], "ζ = 1": [75, 75, 102, 102, 140, 140, 161, 161, 165, 165, 194, 194, 222, 222, 225, 225, 241, 241, 265, 265, 291, 291, 312, 312, 328, 328, 336, 336, 374, 374, 408, 408, 469, 469, 687, 687, 726, 726, 766, 766, 796, 796]}, "(0, 0, ζ)": {"ζ = 0": [0, 0, 0, 100, 118, 140, 143, 164, 176, 183, 186, 207, 207, 209, 217, 222, 235, 237, 252, 256, 262, 282, 305, 323, 327, 333, 334, 375, 388, 390, 413, 452, 470, 475, 685, 686, 690, 728, 749, 767, 778, 800], "ζ = 1/2*": [28, 47, 87, 111, 112, 122, 160, 160, 177, 188, 207, 213, 214, 218, 228, 231, 232, 233, 249, 254, 276, 281, 307, 315, 316, 327, 328, 362, 382, 385, 423, 451, 465, 466, 688, 689, 693, 721, 757, 771, 777, 795], "ζ = 1": [58, 58, 88, 88, 131, 131, 177, 177, 188, 188, 202, 202, 224, 224, 244, 244, 247, 247, 256, 256, 264, 264, 305, 305, 320, 320, 331, 331, 377, 377, 445, 445, 455, 455, 691, 691, 704, 704, 770, 770, 782, 782]}}, "density_of_states": {"bin_width_cm-1": 50, "percent_of_modes": [0, 4, 10, 14, 14, 11, 12, 7, 5, 4, 0, 0, 0, 5, 5, 8, 1]}, "mean_frequency_cm-1": 347, "mean_frequency_by_element_cm-1": {"Ca": 216, "Ti": 384, "O": 404}, "debye_temperature_of_the_mean_frequency_K": 666, "widest_gap_cm-1": 195, "branch_groups": [{"branches": 34, "range_cm-1": [0, 487], "kinetic_energy_percent": {"O": 53, "Ca": 35, "Ti": 12}}, {"branches": 8, "range_cm-1": [682, 821], "kinetic_energy_percent": {"O": 75, "Ti": 24}}], "zero_point_energy_meV_per_atom": 64.6, "vibrational_free_energy_meV_per_atom": {"50 K": 64, "100 K": 63, "200 K": 54, "298 K": 37, "600 K": -51, "1000 K": -224}, "vibrational_entropy_J_per_K_mol_atoms": {"50 K": 1.0, "100 K": 4.5, "200 K": 13.0, "298 K": 20.0, "600 K": 35.1, "1000 K": 47.2}, "isochoric_heat_capacity_J_per_K_mol_atoms": {"50 K": 2.5, "100 K": 8.4, "200 K": 15.8, "298 K": 19.4, "600 K": 23.2, "1000 K": 24.3}, "isochoric_specific_heat_at_298_K_J_per_g_K": 0.707, "mean_on_site_force_constant_N_per_m": {"Ca": 128, "Ti": 598, "O": 198}, "rms_displacement_along_one_axis_at_298_K_Å": {"Ca": 0.086, "Ti": 0.074, "O": 0.097}, "rms_displacement_along_one_axis_at_0_K_Å": {"Ca": 0.048, "Ti": 0.04, "O": 0.061}, "rms_displacement_by_axis_at_298_K_Å": {"Ca": {"a": 0.087, "b": 0.09, "c": 0.082}, "Ti": {"a": 0.073, "b": 0.074, "c": 0.074}, "O": {"a": 0.099, "b": 0.095, "c": 0.096}}}, "ground_state": {"method": "r²SCAN", "program": "dft", "energy_above_hull_meV_per_atom": 47, "magnetic_order": "none"}, "notes_on_the_results": {"notes": ["The zone's boundary is listed only where a wave doubles the cell. The softest mode there has 43% of its kinetic energy on Ca, 32% on O and 25% on Ti, and moves the atoms mostly along b.", "The remaining notes are on the crystal's structure and ground state.", "The crystal lies 47 meV per atom above another structure of this formula, one built by analogy with a form of Ca₂GeO₄, in space group Pnma."]}, "run_times": {"this_property": ["r²SCAN single point, 13 runs (14 atoms, 4×4×4 k-mesh): 9 to 18 s each on 4 vCPUs (AMD EPYC), summing to 3.3 min.", "r²SCAN single point, 39 runs (28 atoms, 32 k-points): 9 to 15 s each on 16 vCPUs, summing to 7.8 min.", "r²SCAN DFPT permittivity and Born charges with their ground state (14 atoms, 45 k-points, further k-points of its own for the field's response): 9 s on 16 vCPUs (AMD EPYC).", "phonopy, phonon spectrum and thermal properties from given force constants (14 atoms): 11 s on 4 vCPUs (Intel Xeon).", "phonopy, phonon density of states from given force constants (14 atoms): 5 s on 4 vCPUs (Intel Xeon).", "phonopy, phonon dispersion from given force constants (14 atoms): 1 s on 4 vCPUs (Intel Xeon).", "Together these used 2.4 vCPU-hours."]}}